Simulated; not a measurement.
{"formula": "SbPS4", "space_group": "P2_1/m", "property": "spin–orbit splittings at the band edges", "method": {"name": "r²SCAN with spin–orbit coupling", "program": "dft", "known_error": "In our tests on 11 semiconductors with no atom heavier than tellurium, r²SCAN's split-off energies were typically 5% under the measured ones (in Carrier and Wei, arXiv:cond-mat/0403409), while its gaps are usually too narrow, and its spin splittings have had only one test against measurement (Sakano et al., arXiv:1205.3005)."}, "notes": ["The bands, and so the gap, were made self-consistent with spin–orbit coupling, with no atom moved.", "The crystal has an inversion, which with time reversal keeps every level twofold, so no band's spins are split.", "Coordinates of k are in the reciprocal axes of the conventional cell.", "The remaining notes are on the crystal's structure and ground state.", "The gap in r²SCAN+rVV10 is typically 20 to 30% too narrow, by our tests."], "caution": "The crystal's structure or ground state is in some doubt; see the notes after the results.", "structure": {"cell": {"a": 5.763, "b": 8.346, "c": 6.222, "beta": 90.95}, "sites": [["Sb", "2e", 0.0928, 0.25, 0.1986], ["P", "2e", 0.8489, 0.25, 0.6599], ["S", "2e", 0.199, 0.25, 0.5934], ["S", "2e", 0.7021, 0.25, 0.3513], ["S", "4f", 0.2524, 0.5631, 0.158]], "relaxed_in": "r²SCAN+rVV10", "starting_structure": "a calculated one from the Open Quantum Materials Database"}, "values": {"r²SCAN_gap_without_the_coupling_eV": 1.5, "r²SCAN_gap_with_the_coupling_eV": 1.46, "valence_top_at": "near k = (0.5, 0.46, −0.5)", "conduction_bottom_at": "near k = (0.42, 0, 0.48)", "valence_spin_splitting_meV": 0, "valence_spin_splitting_coefficient_α_eV_Å": 0, "conduction_spin_splitting_meV": 0, "conduction_spin_splitting_coefficient_α_eV_Å": 0}, "ground_state": {"method": "r²SCAN+rVV10", "program": "dft", "energy_above_hull_meV_per_atom": 78, "magnetic_order": "none"}, "notes_on_the_results": {"notes": ["Without the coupling, neither edge is a threefold level that lies clear of the other bands, so no split-off energy is given.", "The remaining notes are on the crystal's structure and ground state.", "Started from a learned potential's guess instead, DFT relaxes the crystal into another form, with space group P2_1/m and 23.96 Å³ per atom, which is 34 meV per atom lower.", "The crystal lies 78 meV per atom above another structure of this formula, a measured one (COD 4101248) in space group P-1."]}, "run_times": {"this_property": ["r²SCAN single point, 2 runs (12 atoms): 6 s (36 k-points) and 16 s (144 k-points) on 4 vCPUs (AMD EPYC).", "r²SCAN single point with band energies (12 atoms, 36 k-points, bands at 100 k-points): 8 s on 16 vCPUs (AMD EPYC).", "r²SCAN single point with band energies, 3 runs (12 atoms, 36 k-points): from 11 s (bands at 15 k-points) to 17 s (bands at 50 k-points) on 4 vCPUs, summing to 42 s.", "r²SCAN+SOC single point with band energies (12 atoms, 36 k-points, with a search for the band edges over many further k-points): 14 s on 16 vCPUs (AMD EPYC).", "Together these used 10 vCPU-minutes."]}}